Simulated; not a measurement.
{"formula": "La3Ni3Ir", "space_group": "Cmcm", "property": "optical response and colour of a metal", "method": {"name": "r²SCAN", "program": "dft", "known_error": "In our tests on 21 metals, its reflectance near 633 nm missed the measured one by 4 percentage points in the median, but by 19 to 28 in copper, TiN and AuAl₂, and in an earlier test by 38 in VN."}, "notes": ["The spectrum is that of independent particles, without local fields or spin–orbit coupling. The free electrons' damping isn't calculated, but taken as 0.1 eV. The transitions between bands are smeared by 0.1 eV, and their lifetimes, which would smooth peaks and dips, are left out.", "A reflectance is a flat surface's at normal incidence, and the colour is that of its mirror reflection in daylight. They and ε are means over polarisations. The film is free-standing and has that mean ε, and the sunlight is AM1.5G. The sphere is far smaller than the wavelength, and a value for a range is a mean over photon energy.", "r²SCAN misplaces the f levels of La, so the transitions from or to them are unreliable.", "The lowest plasmon is taken as the first energy at which ε₁ rises through zero with an ε₂ under 2, or under 5 if that zero is sharp. The strongest peak of energy loss can lie far higher. Over 8 eV ε₁ often grazes zero, so the plasmon can be many eV wide, and another zero could have counted. Its energy hasn't been tested against measurement."], "values": {"unscreened_plasma_energy_of_free_electrons_eV": 2.4, "least_unscreened_plasma_energy_over_polarisations_eV": 2.11, "polarisation_of_plasmon_and_onset": "along a", "lowest_plasmon_eV": 10.75, "interband_onset_eV": null, "reflectance_percent": {"450 nm": 54, "550 nm": 56, "633 nm": 57, "650 nm": 57}, "permittivity_at_633_nm": {"ε1": 2.0, "ε2": 26}, "interband_ε2": {"0.5 eV": 65, "0.75 eV": 48, "1 eV": 34, "1.25 eV": 32, "1.5 eV": 26, "2 eV": 25, "3 eV": 16, "5 eV": 7.2}, "colour_CIELAB": {"L*": 80, "a*": 0, "b*": 2, "C*": 2}, "sunlight_absorbed_by_an_opaque_piece_percent": 42, "daylight_through_a_10_nm_film_percent": 19, "width_of_hyperbolic_range_eV": 0.0, "absorption_of_a_small_sphere_in_water_um2_per_um3": {"400 to 700 nm": 13, "700 to 1350 nm": 4.4}, "mean_interband_ε2_from_800_to_2500_nm": 39}, "structure": {"cell": {"a": 4.438, "b": 9.494, "c": 13.727}, "sites": [["La", "4c", 0, 0.0372, 0.25], ["La", "8f", 0, 0.261, 0.5982], ["Ni", "4c", 0, 0.3412, 0.25], ["Ni", "8f", 0, 0.45, 0.0856], ["Ir", "4a", 0, 0, 0]], "relaxed_in": "r²SCAN", "starting_structure": "a calculated one from the Alexandria database"}, "ground_state": {"method": "r²SCAN", "program": "dft", "energy_above_hull_meV_per_atom": 55, "magnetic_order": "none"}, "notes_on_the_results": {"notes": ["The free electrons' plasma energy is 2.40 eV (2.7 along a, 2.1 along b and 2.3 along c). The plasmon is given for light polarised along a, where the crystal conducts best. That polarisation's ε₁ first rises through zero at 1.49 eV, but with an ε₂ of 25 that is too damped to count as a plasmon. The lowest zero that is sharp, or has little loss, is the plasmon at 10.75 eV.", "For light polarised along a, the ε₂ of the transitions between bands is already over 1 at 0.3 eV, the lowest energy that is looked at, so no onset is given. A clear window, in which it stays under 1 just above the plasmon, is looked for only where the plasmon lies under 5 eV.", "At 633 nm, by axis, ε is −0.64 + 23i along a, 5.9 + 30i along b and 0.72 + 24i along c.", "The absorption of a small sphere of it in water has no strong, clear peak between 0.5 and 5 eV, but rises to 75 μm² per μm³ by 5 eV. The sphere's plasmon needs ε₁ near −3.5 and a small ε₂.", "From 0.3 eV, the lowest energy that is looked at, to 1.48 eV, ε₁ is negative for one polarisation and positive for another, and that is the widest of several such stretches. But to count as hyperbolic it has to be larger in size than ε₂ in both, and no such range is 0.05 eV wide. Within that stretch it comes nearest at 0.88 eV, where ε is −14 + 44i along a, 17 + 39i along b and 3.3 + 38i along c."]}, "run_times": {"this_property": ["r²SCAN single point with independent-particle optics (14 atoms, 240 k-points, 120-point k-mesh for the optics, 301 bands, k·p interpolation between the k-points): 8.2 min on 4 vCPUs (Intel Xeon)."]}}